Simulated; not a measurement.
{"formula": "CaCrO3", "space_group": "P-1", "property": "band gap", "method": {"name": "HSE06, without phonons or spin–orbit coupling", "program": "dft", "known_error": "In our tests on 44 magnetic insulators of 3d metals, HSE06 missed the measured gap, mostly an edge of absorption, by 0.7 eV on average, and was usually too wide."}, "notes": ["Whether the gap is direct is judged in the zone of the magnetic cell, which is twice as large as the crystal's primitive cell and folds its bands.", "HSE06 can hold up moments and open a false gap in a compound that is really a metal, as many with one d electron or a mixed valence are.", "The remaining notes are on the crystal's structure and ground state.", "The crystal's structure is within 0.1 Å of space group C2/m.", "r²SCAN+U can choose the wrong magnetic order, or give one to a crystal that really has none.", "With a U, an order of the d orbitals can distort a crystal far more than it really does."], "caution": "The crystal's structure or ground state is in some doubt; see the notes after the results.", "structure": {"cell": {"a": 5.241, "b": 5.26, "c": 5.275, "alpha": 118.95, "beta": 119.27, "gamma": 90.8}, "sites": [["Ca", "2i", 0.2429, 0.7423, 0.4949], ["Cr", "1a", 0, 0, 0], ["Cr", "1e", 0.5, 0.5, 0], ["O", "2i", 0.2049, 0.2935, 0.9977], ["O", "2i", 0.2234, 0.2911, 0.5084], ["O", "2i", 0.3187, 0.8287, 0.0614]], "relaxed_in": "r²SCAN+U (U = 1 eV on Cr)", "starting_structure": "a calculated one from the Open Quantum Materials Database"}, "values": {"band_gap_eV": 2.07, "gap_type": "direct", "least_direct_gap_eV": 2.07, "sizes_of_the_largest_moments_within_atomic_spheres_μB": {"Cr": 1.64}}, "measured": ["Measured on CaCrO3 (perovskite, Pnma): ordered moment 1.2 μB (for Cr, quoted experimental value).", "Measured on CaCrO3 (Pnma): ordered moment 1.2 μB (for Cr, at a low temperature, by neutron diffraction, on a powder)."], "ground_state": {"method": "r²SCAN+U", "program": "dft", "energy_above_hull_meV_per_atom": 56, "band_gap_eV": 0.51, "magnetic_order": "antiferromagnetic"}, "notes_on_the_results": {"notes": ["The remaining notes are on the crystal's structure and ground state.", "The crystal's relaxation began in space group Imma with 10 atoms in the primitive cell, and didn't keep that symmetry.", "Another structure of this formula, one from the Materials Project in space group Pnma, lies 10 meV per atom below the crystal.", "Against the structure on which the magnetic orders were first compared, the lowest one's relaxation strains the crystal by up to 1.9% and shifts atoms by up to 0.07 Å."]}, "run_times": {"this_property": ["HSE06 single point with band energies (20 atoms, 32 k-points, bands at 3 k-points, spin-polarised): 78 s on 16 vCPUs (Intel Xeon)."]}}